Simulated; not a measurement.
{"formula": "Mn2SnSe4", "space_group": "Pnma", "property": "magnetic ordering temperature, exchange couplings and magnons", "method": {"name": "r²SCAN linear response, with a classical Monte Carlo", "program": "The DFT code and UppASD 6.0.2"}, "notes": ["These values belong to the calculated collinear order, which may well not be the real one, and another order would have others.", "The spins are turned slightly, with all the electrons free to relax, and the energy is mapped on E = −Σ J e·e over pairs of unit vectors, so a positive J favours parallel spins.", "The model leaves out anisotropy, which can hold a collinear order against a small gain.", "The Curie–Weiss temperature is much rougher than an ordering temperature, and can have the wrong sign where couplings compete.", "A coupling's neighbours are the number of such pairs that an atom of its first site has, on average.", "With the same couplings, quantum spins S would have mean-field and Curie–Weiss temperatures (S + 1)/S times as large as these classical ones.", "An element's sites are numbered as they come in the structure.", "The values leave out spin–orbit coupling.", "The remaining notes are on the crystal's structure and ground state.", "Without a U, the gap in r²SCAN+rVV10 of a compound with moments on an open d shell can be several times too narrow.", "r²SCAN+rVV10 can choose the wrong magnetic order, or give one to a crystal that really has none."], "caution": "Some of these results are doubtful; see the notes after them.", "structure": {"cell": {"a": 13.452, "b": 7.789, "c": 6.496}, "sites": [["Mn", "4a", 0, 0, 0], ["Mn", "4c", 0.2309, 0.25, 0.5009], ["Sn", "4c", 0.4116, 0.25, 0.0801], ["Se", "4c", 0.081, 0.25, 0.244], ["Se", "4c", 0.4078, 0.25, 0.694], ["Se", "8d", 0.1701, 0.0019, 0.7626]], "relaxed_in": "r²SCAN+rVV10", "starting_structure": "a calculated one from the Materials Project"}, "values": {"neel_temperature_K": 74, "mean_field_temperature_K": 144, "curie_weiss_temperature_K": -285, "model_keeps_the_order": false, "magnon_bandwidth_meV": null, "mean_spins_with_what_they_induce_μB": {"Mn1": 4.93, "Mn2": 4.9}, "chief_couplings": [{"pair": "Mn1–Mn1", "distance_Å": 3.89, "neighbours": 2, "spins": "parallel", "J_meV": -2.8}, {"pair": "Mn1–Mn2", "distance_Å": 4.11, "neighbours": 2, "spins": "parallel", "J_meV": -3.2}, {"pair": "Mn1–Mn2", "distance_Å": 4.9, "neighbours": 4, "spins": "opposed", "J_meV": -9.4}, {"pair": "Mn1–Mn2", "distance_Å": 7.69, "neighbours": 2, "spins": "parallel", "J_meV": -0.9}, {"pair": "Mn1–Mn2", "distance_Å": 7.69, "neighbours": 2, "spins": "parallel", "J_meV": -0.5}, {"pair": "Mn2–Mn2", "distance_Å": 5.1, "neighbours": 4, "spins": "opposed", "J_meV": -6.6}, {"pair": "Mn2–Mn2", "distance_Å": 7.33, "neighbours": 2, "spins": "parallel", "J_meV": -2.3}, {"pair": "Mn2–Mn2", "distance_Å": 7.79, "neighbours": 2, "spins": "parallel", "J_meV": -1.6}]}, "ground_state": {"method": "r²SCAN+rVV10", "program": "dft", "energy_above_hull_meV_per_atom": 35, "magnetic_order": "antiferromagnetic"}, "notes_on_the_results": {"notes": ["In this calculation it is an insulator. The moment on Se2 (0.15 μB) counts as induced, and not as a spin. Induced moments are by Hirshfeld's partitioning.", "All of one atom's couplings add up to: Mn1 +19.0, Mn2 +48.3 meV. In such a sum each counts as positive where it favours this order. The model fades them out between 7 and 14 Å, and each sum is of the faded ones, though the chief couplings are given whole. In the model, parallel spins lie 54 meV per spin above this order, with the structure held.", "Cooled in UppASD, the model ends in a spiral or canted state, 0.05 meV per spin below this order. That gain is 0.3% of the cooled state's energy. In that state the Mn1–Mn2 pairs at 4.11 Å that are parallel in this order have a mean cosine of +0.67, and the Mn1–Mn2 pairs at 4.90 Å that are opposed in this order have a mean cosine of −0.93.", "In a classical Monte Carlo (UppASD) the cooled state orders at 74 K, against 144 K in mean field. That state isn't the collinear order that was calculated, but is nearly level with it and has no net moment either, so its temperatures are taken for the crystal's. Couplings that oppose this order cancel 38% of those that favour it. The Monte Carlo's figure is sensitive to errors in that share.", "The response is on a k-mesh of 75 points, with a smearing of 0.05 eV.", "For Cr, Mn, Fe and Ni, r²SCAN's couplings are usually too strong (judging by Alaei et al., arXiv:2504.15764). Classical spins order too low, which partly hides that in the temperature."]}, "run_times": {"this_property": ["r²SCAN single point (28 atoms, 24 k-points, spin-polarised, light settings): 16 s on 16 vCPUs (AMD EPYC).", "r²SCAN single point with exchange couplings (28 atoms, 75 k-points, spin-polarised): 35 min on 16 vCPUs (Intel Xeon).", "UppASD, classical Heisenberg Monte Carlo temperature scan with the model's ground state (8 spins and 512 couplings per cell, supercells of some thousands of spins): 3.3 min on 2 vCPUs (AMD EPYC).", "Together these used 9.4 vCPU-hours."]}}